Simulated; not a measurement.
{"formula": "CaAg6O8", "space_group": "Fm-3m", "property": "plasma frequency and Fermi velocity", "method": {"name": "r²SCAN", "program": "The DFT code and BoltzTraP2 26.3.1", "known_error": "In our tests on 28 metals, its plasma frequencies missed the measured ones by 13% in the median and were mostly too high, most of all in the magnets Fe and FeSn, at 1.7 and 2.6 times the measured."}, "notes": ["BoltzTraP2 interpolated the bands from 511 irreducible k-points. The sums over the Fermi surface are at 300 K, without spin–orbit coupling. The plasma frequency is Drude's, unscreened. All electrons are taken to have one mean free path λ, which isn't calculated. Correlations that make electrons heavier are left out."], "caution": "The crystal's structure or ground state is in some doubt; see the notes after the results.", "values": {"plasma_frequency_eV": 2.38, "rms_fermi_velocity_1e5_m_per_s": 2.66, "resistivity_times_mean_free_path_1e-16_ohm_m2": 24.1}, "structure": {"cell": {"a": 9.912}, "sites": [["Ag", "24d", 0, 0.25, 0.25], ["Ca", "4a", 0, 0, 0], ["O", "32f", 0.1419, 0.1419, 0.1419]], "relaxed_in": "r²SCAN", "starting_structure": "a calculated one, made by putting other elements into a structure from the Materials Project or the Crystallography Open Database and relaxing it with the learned potential PET-OMat"}, "ground_state": {"method": "r²SCAN", "program": "dft", "energy_above_hull_meV_per_atom": 32, "magnetic_order": "none"}, "notes_on_the_results": {"notes": ["On their own k-mesh, these sums have 0.50 states per eV and atom at the Fermi level.", "The remaining notes are on the crystal's structure and ground state.", "By the formula's charges, there are holes on its Ag or its anions, which r²SCAN may spread too far. So the real crystal may have moments or a gap, as most other salts with such holes do in our calculations."]}, "run_times": {"this_property": ["r²SCAN single point with band energies, 2 runs (15 atoms, 6×6×6 k-mesh): 12 s (bands at 20 k-points) and 21 s (bands at 45 k-points) on 4 vCPUs (AMD EPYC).", "r²SCAN single point with band energies, 7 runs (15 atoms, 6×6×6 k-mesh): from 11 s (bands at 84 k-points) to 29 s (bands at 320 k-points) on 16 vCPUs (AMD EPYC), summing to 2.6 min.", "BoltzTraP2, band interpolation and Boltzmann transport, 5 runs (15 atoms, 5 bands): from 3 s (20 irreducible k-points) to 7 s (511 irreducible k-points) on 4 vCPUs (AMD EPYC), summing to 21 s.", "Together these used 45 vCPU-minutes."]}}